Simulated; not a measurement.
{"formula": "Al10Si2O19", "space_group": "Cmc2_1", "property": "refractive index and optical absorption", "method": {"name": "r²SCAN by independent particles, moved to HSE06's gap, without excitons, local fields, phonons or spin–orbit coupling", "program": "dft", "known_error": "In our tests on 54 crystals with direct gaps over 1.2 eV, it missed the refractive index measured below the gap by 3% on average, while Abbe numbers were about a quarter too high, and absorption near the edge was often only half the measured."}, "notes": ["The remaining notes are on the crystal's structure and ground state.", "The gap in r²SCAN is typically 20 to 30% too narrow, by our tests."], "structure": {"cell": {"a": 5.865, "b": 29.972, "c": 7.607}, "sites": [["Al", "4a", 0, 0.0248, 0.0012], ["Al", "4a", 0, 0.1016, 0.3426], ["Al", "4a", 0, 0.2816, 0], ["Al", "4a", 0, 0.3553, 0.3689], ["Al", "4a", 0, 0.3976, 0.849], ["Al", "4a", 0, 0.4697, 0.5187], ["Al", "8b", 0.2427, 0.4408, 0.1726], ["Al", "8b", 0.2455, 0.1896, 0.1862], ["Si", "4a", 0, 0.1195, 0.9625], ["Si", "4a", 0, 0.258, 0.3623], ["O", "4a", 0, 0.0256, 0.607], ["O", "4a", 0, 0.08, 0.1179], ["O", "4a", 0, 0.0989, 0.7688], ["O", "4a", 0, 0.1576, 0.276], ["O", "4a", 0, 0.229, 0.1229], ["O", "4a", 0, 0.2841, 0.5594], ["O", "4a", 0, 0.3044, 0.2302], ["O", "4a", 0, 0.3353, 0.8201], ["O", "4a", 0, 0.4021, 0.2447], ["O", "4a", 0, 0.4221, 0.6476], ["O", "4a", 0, 0.476, 0.1003], ["O", "8b", 0.2318, 0.151, 0.9864], ["O", "8b", 0.2437, 0.2302, 0.3797], ["O", "8b", 0.2453, 0.0912, 0.4591], ["O", "8b", 0.2473, 0.4682, 0.3903]], "relaxed_in": "r²SCAN", "starting_structure": "a calculated one from the Materials Project"}, "values": {"refractive_index_at_long_wavelengths": 1.61, "electronic_permittivity": 2.6, "refractive_index_at_589_nm": 1.62, "refractive_index_at_589_nm_by_polarisation": {"along a": 1.62, "along b": 1.62, "along c": 1.63}, "birefringence_at_long_wavelengths": 0.006, "birefringence_at_589_nm": 0.006, "abbe_number": 77, "onset_of_direct_absorption_at_1_per_μm_eV": 6.36, "onset_above_band_gap_eV": 1.03, "onset_of_direct_absorption_at_10_per_μm_eV": 7.91, "direct_absorption_at_589_nm_per_μm": 0, "efficiency_of_an_ideal_solar_cell_0.5_μm_thick_by_direct_absorption_percent": 0.0}, "ground_state": {"method": "r²SCAN", "program": "dft", "energy_above_hull_meV_per_atom": 81, "magnetic_order": "none"}, "notes_on_the_results": {"notes": ["Every transition is moved up by 1.11 eV, which makes the least direct gap 5.36 eV, as in HSE06. The band gap in HSE06 is 5.33 eV, and without phonons nothing is absorbed between the two.", "The transition across r²SCAN's least direct gap, at Γ, is forbidden or nearly so: its Kane energy 2|p|²/m is under 0.01 eV. The first transition at that point whose mean Kane energy is 1 eV or more lies 1.36 eV higher.", "Direct absorption that is under 1 per μm, but can still matter in a thick piece, begins at the least direct gap of 5.36 eV.", "Some polarisation reaches 1 per μm at 6.14 eV, and at 6.42 eV all of them do, a spread of 0.28 eV. By axis, it is first reached at 6.42 eV along a, 6.42 eV along b and 6.14 eV along c. In between, the strongest absorption falls back to 1.4 per μm, at 6.41 eV.", "The onsets share the error of HSE06's gap. In our tests on crystals other than halides to which it gave 4 to 6 eV, HSE06 missed 14 measured band gaps by 0.4 eV on average, nearly always too narrow, and 28 edges of absorption by as much, either way.", "The remaining notes are on the crystal's structure and ground state.", "Another structure of this formula, one from the Materials Project in space group Pm, lies 7 meV per atom below the crystal."]}, "run_times": {"this_property": ["HSE06 single point with band energies (62 atoms, 15 k-points, bands at 5 k-points): 35 s on 32 vCPUs (AMD EPYC).", "r²SCAN single point with independent-particle optics (62 atoms, 36 k-points, 309 bands, k·p interpolation between the k-points): 82 s on 16 vCPUs (AMD EPYC).", "r²SCAN single point with independent-particle optics (62 atoms, 36 k-points, 1 k-point for the optics, 96 empty bands): 36 s on 16 vCPUs (AMD EPYC).", "Together these used 50 vCPU-minutes."]}}